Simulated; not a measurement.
{"film": "amorphous La₂Hf₂O₇", "guest": "Zn", "charge": "+2", "method": "Plane-wave PAW DFT in our DFT code, at Γ, in fixed periodic cells with one added atom of the guest. Many starts were proposed by a learned potential, and r²SCAN found every structure here, with a cutoff of 330 eV, coarse grids and a held total spin. Energies are single points at those structures, with a free spin and the program's search for lower electronic states, in r²SCAN, r²SCAN+rVV10 and PBEsol at 570 eV, and in HSE06 and DD-PBE0 at 510 eV. (The cutoffs are smooth, and the program's warnings quote their upper ends, 10% higher.) Another method may prefer another site, spin or path than r²SCAN's. DD-PBE0 is PBE0 with 1/ε∞ of exact exchange, here 0.24. A full shell with a wide gap was tested for a magnetic state only in r²SCAN. There is no spin–orbit coupling, and no thermal or zero-point term. A cell's highest filled and lowest empty Kohn–Sham levels are given where they lie at the guest, shifted for its images, which can put them outside the gap.", "cells": "The film is modelled by 6 periodic cells, with no surface, which were chosen from 8 for a low energy and a wide gap. First the learned potential PET-MAD-S 1.6 quenched them from the melt at a median rate of about 80 K/ps, with springs to keep hot anions from pairing. r²SCAN, in an earlier build of our DFT code, then aged each by keeping whichever of over 100 local disturbances lowered it, and r²SCAN+rVV10 relaxed it to zero stress. This record uses 2 of them.", "check_against_measurements": "This film and charge haven't been checked. In the method's main check, which it missed, singly charged ions' barriers in SiO₂ and As₂Se₃ were about a quarter too low. Six looser comparisons were from 56% too low to 31% too high, and four disputed or doubtful measurements were missed by factors of 2 to 9.", "known_errors": "Cells' barriers scatter by a median 21% of their mean. A missed chain leaves a barrier too high, and a missed site too low. Searched twice as hard from another seed, 11 barriers under 2.8 eV moved by a mean of 7% (37% at worst). Higher ones are usually too high: 11 moved by a mean of 12% (39% at worst), mostly downwards. The RPA, at r²SCAN's structures, differed from 113 full shells' barriers by a mean of 4%, and VASP's r²SCAN from 14 barriers by 1%. In cells four times as large, 9 barriers at charge +1 moved by a mean of 1.4%, and 3 other saddles weren't found again. Real films have rarer and deeper traps, and other defects, than a few small cells do.", "film_alone": {"atoms_in_a_cell": {"Hf": 20, "La": 20, "O": 70}, "density_g_per_cm3": 7.73, "r²SCAN_permittivity_at_Γ_as_a_median_of_three_cells": {"static": 21.91, "optical": 4.13}, "gap_at_Γ_eV": {"r²SCAN": 4.1, "r²SCAN+rVV10": 4.03, "PBEsol": 3.6, "HSE06": 5.19, "DD-PBE0": 5.84}}, "definitions": "A cell's barrier is the highest top on the lowest chain of hops found that takes the guest from its lowest site to a site at least 10 Å away, and counts from the lowest site. The search, in r²SCAN, pulled the guest from the low sites in many directions, ran elastic bands between some of them, converged the saddles that mattered, and relaxed to both sides of each. The other methods were run only at the first site and r²SCAN's one or two highest tops, so they can miss their own highest. It's that atom's own barrier, with no field and no other defect. The charge is the whole cell's, and the barrier has no correction for its images. The film's strain energy is that of its atoms as they stand, with the guest taken away, over the untouched film. Its lasting change compares the last site with the first, each emptied and relaxed. Two of the film's atoms count as bonded up to 0.33 Å over their covalent radii's sum, unless both are Si, Ge, B or P and they share two or more N, O or C neighbours. A bond is listed as broken or made only if their distance also changes by over 0.5 Å, and a metal's contacts with metals, Si or Ge aren't listed.", "this_charge's_mean_energy_over_the_stablest_at_mid-gap_eV": {"r²SCAN": 0.0, "HSE06": 0.0}, "mean_barrier_eV": {"r²SCAN": 1.83, "r²SCAN+rVV10": 1.83, "PBEsol": 1.7, "HSE06": 1.83, "DD-PBE0": 1.83}, "methods_spread_percent_of_r²SCAN's": 7, "methods_agree_on_the_cells'_order": true, "rates": {"about": "log₁₀ of the rate a second of such a move, from each method's mean barrier, with an assumed prefactor of 10¹³ a second, no field, and the film and the charge unchanged. An error of 0.2 eV is 1.5 powers of ten at 400 °C.", "100 °C": {"r²SCAN": -11.7, "r²SCAN+rVV10": -11.7, "PBEsol": -10.0, "HSE06": -11.7, "DD-PBE0": -11.7, "r²SCAN's_slowest_and_fastest_cells": [-17.8, -5.7]}, "400 °C": {"r²SCAN": -0.7, "r²SCAN+rVV10": -0.7, "PBEsol": 0.3, "HSE06": -0.7, "DD-PBE0": -0.7, "r²SCAN's_slowest_and_fastest_cells": [-4.1, 2.6]}}, "by_cell": {"cell 1": {"search": "328 pulls and 13 bands met 97 sites and 23 converged saddles, in 11,430 force calls, of which the last 3,816 gained little or nothing.", "barrier_eV": {"r²SCAN": 1.39, "r²SCAN+rVV10": 1.38, "PBEsol": 1.27, "HSE06": 1.38, "DD-PBE0": 1.38}, "r²SCAN": {"lowest_site": {"film's_bonds_changed": {"broken": {"Hf–O": 1, "La–O": 1}, "made": {"La–O": 2}}, "neighbours_Å": "O 1.90, O 1.96, O 1.97, O 1.98", "guest's_Bader_charge_e": 1.24, "cell's_moment_μB": 0, "film's_strain_energy_eV": 3.4, "atoms_within_3.6_Å_of_the_guest_xyz": "O -1.82 0.54 0.14; O 1.52 1.21 0.20; O -0.24 -1.35 -1.41; O 0.56 -0.97 1.63; La 1.27 -2.70 -0.23; Hf 2.37 0.06 1.85; La -0.59 2.97 0.26; La -2.50 -0.84 -1.96; O -0.24 2.58 -2.10; La 1.23 -0.68 -3.27"}, "highest_top": {"distance_from_the_lowest_site_Å": 9.8, "film's_bonds_changed_since_then": {"broken": {"Hf–O": 1, "La–O": 5}, "made": {"Hf–O": 1, "La–O": 4}}, "neighbours_Å": "O 1.83, O 1.93, O 2.11, O 2.48", "guest's_Bader_charge_e": 1.25, "cell's_moment_μB": 0, "film's_strain_energy_eV": 3.48, "atoms_within_3.6_Å_of_the_guest_xyz": "O 1.31 -0.20 -1.27; O -1.00 1.03 1.29; O -1.67 -0.50 -1.20; O 0.41 -2.02 1.38; O 1.56 2.13 0.09; La -2.50 -0.88 1.25; Hf 2.92 0.90 -0.64; La 0.17 -0.69 -3.20; La 0.91 2.21 2.42; O -1.58 2.84 -1.21; Hf -2.09 2.73 0.78; Hf -2.59 1.20 -2.09; O 3.39 -1.02 0.03; La 2.42 -1.25 2.28"}, "hops": [{"top_eV": 0.5, "neighbours_at_the_top_Å": "O 1.84, O 1.84, O 1.90", "next_site_eV": 0.22, "neighbours_there_Å": "O 1.91, O 1.98, O 1.99, O 1.99", "guest_moves_Å": 1.9, "film's_largest_move_Å": 0.8}, {"top_eV": 1.38, "neighbours_at_the_top_Å": "O 1.77, O 1.78", "next_site_eV": 0.55, "neighbours_there_Å": "O 1.93, O 1.96, O 1.99, O 1.99", "guest_moves_Å": 2.5, "film's_largest_move_Å": 1.0, "lesser_sites_passed": 1}, {"top_eV": 1.25, "neighbours_at_the_top_Å": "O 1.85, O 1.89, O 1.92", "next_site_eV": 1.1, "neighbours_there_Å": "O 1.94, O 1.94, O 2.01, O 2.05, La 2.82", "guest_moves_Å": 2.1, "film's_largest_move_Å": 0.9, "lesser_sites_passed": 1}, {"top_eV": 1.3, "neighbours_at_the_top_Å": "O 1.82, O 1.83, O 1.92, La 3.00", "next_site_eV": 0.09, "neighbours_there_Å": "O 1.93, O 1.93, O 1.93, O 1.99, La 2.90", "guest_moves_Å": 2.3, "film's_largest_move_Å": 1.2, "lesser_sites_passed": 1}, {"top_eV": 0.49, "neighbours_at_the_top_Å": "O 1.96, O 1.98, O 1.98, O 2.03", "next_site_eV": 0.03, "neighbours_there_Å": "O 1.94, O 1.96, O 2.00, O 2.14, O 2.38", "guest_moves_Å": 0.3, "film's_largest_move_Å": 1.9}, {"top_eV": 1.39, "neighbours_at_the_top_Å": "O 1.83, O 1.93, O 2.11, O 2.48", "next_site_eV": 0.68, "neighbours_there_Å": "O 1.86, O 1.90, O 1.97, O 2.19", "guest_moves_Å": 3.8, "film's_largest_move_Å": 0.8, "lesser_sites_passed": 2}], "film's_bonds_changed_at_the_end": {"broken": {"Hf–O": 1, "La–O": 4}, "made": {"Hf–O": 1, "La–O": 4}}, "lasting_change_in_the_film_eV": 0.49}}, "cell 2": {"search": "14 paths that a learned potential proposed, 996 pulls and 48 bands met 270 sites and 84 converged saddles, in 35,819 force calls, of which the last 7,323 gained little or nothing. It had gone on from a lower site that was found after it first ended.", "barrier_eV": {"r²SCAN": 2.28, "r²SCAN+rVV10": 2.27, "PBEsol": 2.13, "HSE06": 2.29, "DD-PBE0": 2.29}, "r²SCAN": {"lowest_site": {"film's_bonds_changed": {"broken": {"Hf–O": 2, "La–O": 11}, "made": {"Hf–O": 4, "La–O": 11}}, "neighbours_Å": "O 1.86, O 1.94, O 1.96, O 1.99", "guest's_Bader_charge_e": 1.23, "cell's_moment_μB": 0, "film's_strain_energy_eV": 2.12, "atoms_within_3.6_Å_of_the_guest_xyz": "O 0.15 1.80 0.45; O -0.41 -0.87 1.69; O -1.08 -0.62 -1.51; O 1.39 -1.36 -0.44; Hf 0.87 -0.97 -2.40; O 0.96 1.12 -2.61; Hf 0.47 -2.85 0.84; O 2.74 0.67 1.43; La -2.81 -1.57 0.49; Hf 1.54 -0.41 2.88; La -1.51 1.47 2.56; Hf 1.91 2.51 1.32; O -1.62 2.37 -1.99; Hf -0.63 3.44 -0.56"}, "highest_top": {"distance_from_the_lowest_site_Å": 4.9, "film's_bonds_changed_since_then": {"broken": {"Hf–O": 2, "La–O": 6}, "made": {"Hf–O": 2, "La–O": 5}}, "neighbours_Å": "O 1.91, O 1.97, O 2.01, O 2.33, La 2.93", "guest's_Bader_charge_e": 1.25, "cell's_moment_μB": 0, "film's_strain_energy_eV": 3.31, "atoms_within_3.6_Å_of_the_guest_xyz": "O -0.23 -1.89 -0.02; O -0.39 1.66 0.99; O 1.71 -0.39 -0.99; O -1.38 1.17 -1.48; O 1.79 0.19 2.17; O -1.47 -0.28 2.44; La 0.85 1.75 -2.19; O 2.11 2.16 0.01; La -2.72 1.09 0.85; Hf 1.02 -2.41 -1.64; Hf -1.43 -2.28 1.65; Hf 3.14 0.31 0.42; Hf 0.19 1.20 2.95; O -0.48 -1.56 -2.83"}, "hops": [{"top_eV": 1.85, "neighbours_at_the_top_Å": "O 1.95, O 1.99, O 2.00, O 2.27, O 2.45", "next_site_eV": 1.58, "neighbours_there_Å": "O 1.93, O 1.94, O 2.03, O 2.07", "guest_moves_Å": 3.5, "film's_largest_move_Å": 1.2, "lesser_sites_passed": 4}, {"top_eV": 2.28, "neighbours_at_the_top_Å": "O 1.91, O 1.97, O 2.01, O 2.33, La 2.93", "next_site_eV": 0.76, "neighbours_there_Å": "O 1.91, O 1.91, O 1.99, O 2.02, La 2.92", "guest_moves_Å": 3.8, "film's_largest_move_Å": 1.1, "lesser_sites_passed": 3}, {"top_eV": 2.26, "neighbours_at_the_top_Å": "O 1.80, O 1.86, O 1.96, La 2.72", "next_site_eV": 0.66, "neighbours_there_Å": "O 1.99, O 2.00, O 2.00, O 2.05", "guest_moves_Å": 3.5, "film's_largest_move_Å": 1.5, "lesser_sites_passed": 3}, {"top_eV": 0.9, "neighbours_at_the_top_Å": "O 1.95, O 1.96, O 2.00, O 2.48", "next_site_eV": 0.32, "neighbours_there_Å": "O 1.93, O 1.99, O 2.00, O 2.14", "guest_moves_Å": 1.7, "film's_largest_move_Å": 0.9, "lesser_sites_passed": 1}, {"top_eV": 0.83, "top_is": "a site with next to no barrier beside it", "neighbours_at_the_top_Å": "O 1.79, O 1.88, O 1.91", "next_site_eV": 0.83, "neighbours_there_Å": "O 1.79, O 1.88, O 1.91", "guest_moves_Å": 1.5, "film's_largest_move_Å": 0.6}], "film's_bonds_changed_at_the_end": {"broken": {"Hf–O": 5, "La–O": 5}, "made": {"Hf–O": 2, "La–O": 9}}, "lasting_change_in_the_film_eV": 0.01}}}, "run_times": ["further relaxations at one charge, in r²SCAN at the searches' cutoff, in our DFT code, 2 runs (111 atoms): 109 to 110 s each on one H100.", "a stretch of the search for hops, in r²SCAN at the searches' cutoff, in our DFT code, 7 runs (111 atoms): 445 to 1,855 s each on one H100.", "single points in r²SCAN, with the search for lower states, in our DFT code, 9 runs (110 to 111 atoms): 127 to 1,125 s each on 8 vCPUs (AMD EPYC 9755).", "single points in r²SCAN, then r²SCAN+rVV10, then PBEsol, with the search for lower states, in our DFT code, 6 runs (111 atoms): 282 to 388 s each on 8 vCPUs (AMD EPYC 9755).", "single points in HSE06, then DD-PBE0, with the search for lower states, in our DFT code, 6 runs (111 atoms): 19 to 57 s each on one H100.", "relaxations of the film with the guest taken out, in r²SCAN at the searches' cutoff, in our DFT code, 3 runs (110 atoms): 418 to 713 s each on 4 vCPUs (AMD EPYC 9755).", "searches for saddles and their ends with a learned potential, and not DFT, 4 runs (111 atoms): 343 to 434 s each on one shared H100.", "saddles from proposed paths, in r²SCAN at the searches' cutoff, in our DFT code, 2 runs (111 atoms): 90 to 128 s each on one H100.", "bands that could complete a lower chain, in r²SCAN at the searches' cutoff, in our DFT code, 3 runs (111 atoms): 29 to 39 s each on one H100."]}